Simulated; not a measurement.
{"formula": "CaYNiSe3", "space_group": "C2/m", "property": "altermagnetism and spin splitting", "method": {"name": "r²SCAN", "program": "dft", "known_error": "Its classing of a given order agreed with a second analysis for all 137 antiferromagnets in our tests, so it is as sure as the calculated order and structure."}, "notes": ["The remaining notes are on the crystal's structure and ground state.", "Without a U, r²SCAN can turn an insulating sulfide or selenide with moments into a metal, as r²SCAN did GaV₄S₈ in our tests, though most such metals had no gap in HSE06 either.", "r²SCAN can give a metal moments that are too large, or that the real one lacks, and can choose the wrong order."], "caution": "The crystal's structure or ground state is in some doubt; see the notes after the results.", "structure": {"cell": {"a": 13.192, "b": 3.98, "c": 10.544, "beta": 93.22}, "sites": [["Ca", "4i", 0.244, 0, 0.2668], ["Y", "2a", 0, 0, 0], ["Y", "2c", 0, 0, 0.5], ["Ni", "4i", 0.4814, 0, 0.7525], ["Se", "4i", 0.0876, 0, 0.7535], ["Se", "4i", 0.3592, 0, 0.9139], ["Se", "4i", 0.3596, 0, 0.5697]], "relaxed_in": "r²SCAN", "starting_structure": "a calculated one from the Alexandria database"}, "values": {"is_altermagnet": false, "largest_spin_moment_within_a_sphere_μB": 0.84}, "ground_state": {"method": "r²SCAN", "program": "dft", "energy_above_hull_meV_per_atom": 96, "magnetic_order": "antiferromagnetic"}, "notes_on_the_results": {"notes": ["In the calculated order, spins are parallel out to 5.22 Å, and opposed in all of the Ni–Ni pairs at 5.37 Å and in none at 6.56 Å. The real crystal's pattern can be another.", "It isn't an altermagnet, since a translation takes one spin's atoms to the other's, which makes the two spins' bands the same at every k-point. None of the orders that were searched is one.", "The remaining notes are on the crystal's structure and ground state.", "The crystal's relaxation began in space group Cmcm with 12 atoms in the primitive cell, and didn't keep that symmetry.", "Against the structure on which the magnetic orders were first compared, the lowest one's relaxation strains the crystal by up to 2.8% and shifts atoms by up to 0.18 Å."]}}